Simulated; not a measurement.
{"formula": "MgMn4Rh5", "space_group": "P4/mmm", "property": "magnetocrystalline anisotropy and orbital moments", "method": {"name": "r²SCAN with spin–orbit coupling, in the projected form, by second variation, summed by tetrahedra", "program": "dft", "known_error": "On 20 ferromagnetic metals in our tests, given their measured structures and orders, it had the measured easy direction for 16 and the anisotropy constant within a factor of two for 10, but another order can reverse its sign. r²SCAN has no unique form for spins that can tilt. On 60 random magnets with small cells, in the DFT code but with smearing, older PAW data and coarser k-meshes, the spin–orbit part in its multicollinear form, which we trust less, differed from the projected form's by a median of 21%, and had the other sign for 6. In the projected form, second variation came within 10% of self-consistent runs for 56 of the 58 of those that had both."}, "notes": ["These values belong to the calculated collinear order, which may well not be the real one, and another order would have others.", "The anisotropy is for 0 K, and includes the dipolar energy. We haven't tested the orbital moments against measurements.", "The remaining notes are on the crystal's structure and ground state.", "r²SCAN can give a metal moments that are too large, or that the real one lacks, and can choose the wrong order.", "r²SCAN's large moments on Mn made several metals' volumes over 5% too large in our tests."], "structure": {"cell": {"a": 3.041, "c": 15.147}, "sites": [["Mg", "1a", 0, 0, 0], ["Mn", "2g", 0, 0, 0.2026], ["Mn", "2g", 0, 0, 0.4007], ["Rh", "1d", 0.5, 0.5, 0.5], ["Rh", "2h", 0.5, 0.5, 0.1058], ["Rh", "2h", 0.5, 0.5, 0.3024]], "relaxed_in": "r²SCAN", "starting_structure": "a calculated one from the Alexandria database"}, "values": {"anisotropy_constant_MJ_per_m3": -0.025, "anisotropy_energy_meV_per_magnetic_atom": -0.0055, "easy_plane_at_right_angles_to": "c", "direction_is_clear_of_the_k_point_error": false, "orbital_moments_μB": {"spins along c": {"Mn1": 0.022, "Mn2": 0.021, "Rh1": -0.006, "Rh2": -0.007, "Rh3": -0.009}, "spins along a": {"Mn1": 0.02, "Mn2": 0.022, "Rh1": -0.003, "Rh2": 0.001, "Rh3": -0.006}}}, "ground_state": {"method": "r²SCAN", "program": "dft", "energy_above_hull_meV_per_atom": 2, "magnetic_order": "antiferromagnetic"}, "notes_on_the_results": {"notes": ["In the calculated order, spins are parallel out to 6.08 Å, and opposed in all of the Mn1–Mn1 pairs at 6.14 Å and in none of the Mn1–Mn2 pairs at 6.73 Å. An element's sites are numbered as they come in the structure. The real crystal's pattern can be another.", "Spin–orbit coupling is added to the collinear state by second variation. In r²SCAN the spin moments within atomic spheres are Mn1 ±3.74, Mn2 ±3.71, Rh1 ±0.49, Rh2 ±0.23, Rh3 ±0.46 μB. The magnetic atoms are taken to be those of Mn1 and Mn2.", "The spins come out lying in the plane at right angles to c. Along c they cost 0.0055 meV per magnetic atom more, so K = −0.025 MJ/m³, to within about 0.078 from the k-points and how they are summed. K is too near its error, so which direction is easier isn't settled.", "In meV per magnetic atom, the energy along a less that along c is made of +0.169 from spin–orbit coupling in second variation with smearing, +0.034 from removing the smearing and −0.209 from the dipolar fields between the atoms (without a sample's shape). Half the change in each element's spin–orbit energy is Mg +0.001, Mn −0.044, Rh +0.198. That splits what two elements cause together equally between them, and would add up to the first part if second order were exact.", "Orbital moments are means over a site's atoms, projected on orthogonalised (Löwdin) atomic orbitals, in second variation, and positive where parallel to the atom's spin.", "The dipolar part is summed over the spin density of the run without spin–orbit coupling. It leaves out each atom's field on itself, taking an atom to be all the points that lie nearest to it. With touching spheres as the atoms, it would be −0.208 meV per magnetic atom, in place of −0.209.", "In its projected form, r²SCAN sees the spin density only along the direction that is being tested, so a tilt of the spins away from that direction has no exchange field.", "The finest k-mesh has 4,374 points. The directions' energies are summed on it by tetrahedra, which have no smearing but converge more slowly with the k-mesh. The density, the spin and orbital moments and the elements' shares have a Gaussian smearing of 0.1 eV. The PAW data and the cutoff, of 528 eV, are the defaults of the DFT code."]}, "run_times": {"this_property": ["r²SCAN single point (20 atoms, 162 k-points, spin-polarised): 29 s on 8 vCPUs (Intel Xeon).", "NumPy and SciPy, dipolar sum over the spin density: 5 s on 8 vCPUs (Intel Xeon).", "r²SCAN single point with force-theorem magnetic anisotropy, continued from the converged state, 3 runs (20 atoms, 162 k-points, spin-polarised): from 87 s to 11 min (4,374-point k-mesh for the non-self-consistent bands) on 8 vCPUs (Intel Xeon), summing to 18 min.", "Together these used 2.5 vCPU-hours."]}}